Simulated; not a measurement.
{"property": "binding of a point defect to a dislocation", "host": "CdTe", "host_structure": "zinc-blende", "dislocation": "Frank partial of interstitial type", "burgers_vector": "1/3⟨111⟩, 3.79 Å long", "line": "⟨110⟩", "fault_plane": "{111}", "core": "Te core", "form": "a bonding that the learned potential proposed", "defect": "Cu in place of Cd", "series": ["Substitutes for Cd, and its vacancy, at the Frank partial of interstitial type (Te core) in CdTe, by defect", "Cu in place of Cd at the dislocations of CdTe, by dislocation"], "definition": "The defect's energy in the perfect crystal less that at its best place found at the core, each over the same cell without it, so that a positive value means attraction. The defect is defined by the atoms added and removed, and may take any shape. The main value has the Fermi level at the middle of each method's own gap, and on each side the charge that HSE06 makes stable there, among those found. The cores' own bands keep their filling.", "cell": "A periodic cell of 624 atoms, 18.5 Å long along the line, has two straight dislocations of opposite sign, joined by a ribbon of extrinsic stacking fault. Each lies 24 Å from the nearest other, and the cell was strained to cancel its mean stress, except along the line. The two cores are chemically unlike, and can carry opposite charges, which shifts each one's electrostatic potential. One dislocation takes the defect.", "method": "Plane-wave PAW DFT in our DFT code, at 0 K, with no vibrations or spin–orbit coupling. Every run has a cutoff of 330 eV (the middle of its fade, and below the program's default for many elements), with our DFT code's larger frozen core for Cd and Te, and Gaussian smearing of 0.01 eV. r²SCAN relaxed the structures, at its own lattice. The values in HSE06 and a dielectric-dependent r²SCAN hybrid (13.3% exact exchange, which is 1/ε∞ in r²SCAN) are single points on those. Each supercell's energy follows our DFT code's search for lower electronic states, magnetic ones included. The exceptions are these runs, which lacked the memory for it, and began from r²SCAN's moments, or had no spin where it had none: HSE06 at the core, at the charge 0; HSE06 in the perfect crystal, at the charge +1. Of those, each open shell was also run with its total moment 2 μB higher, and where possible lower, and takes the lowest energy. The reference is a perfect supercell of 576 atoms with the same length along the line. Forces are under 0.02 eV/Å, at the k-point (¼, ¼, ¼). Charged cells have Kumagai and Oba's correction, with r²SCAN's static permittivity (a mean of 10.7), and the two cells are aligned by the potential at the atoms farthest from the cores. A charge counts only where our own test finds its carriers bound to the defect, and not spread through the cell or along a core. A carrier that only a hybrid's own relaxation would trap is missed.", "search": "At the core the learned potential PET-MAD made 64 relaxations, from unlike sites and from random leaps. At each charge of the main search another learned potential relaxed 44 starts. DFT relaxed 14 structures: the lowest of those and some sites picked for their strain or bonding, and at other charges its own lowest and some with a bond opened. The perfect crystal was searched likewise, with 7 in DFT.", "known_errors": "This kind of calculation missed its small check against measurements. In Si, r²SCAN binds neutral O 44% and neutral B 90% more strongly than measured, and neutral Au 53% more weakly, though measurements average over sites. A weaker check of sites, mostly against images of nitride alloys, passed with 9 of 10: in eight cases in GaN, AlN and diamond (four from one experiment) r²SCAN puts the solute on the observed side of the core, as its size alone would, and in GaN it picks the dislocation that gathers more Al, but not the one that gathers more Mg. Binding energies in other hosts, and the charge levels, are unchecked. In 15 repeats, a cell with 1.8 times the atoms changed r²SCAN's binding by 0.025 eV (3%) on average, and by up to 0.08 eV (20%) for a charged dopant in GaAs. In 5, a longer line changed it by 0.016 eV (1%) on average. In 29 random cases, two searches from different seeds, one twice as wide and neither with exchanges of atoms, gave main values within 0.05 eV in 25. For a vacancy and an interstitial in SiC they differed by 0.6 and 0.7 eV (19 and 66%). In 6 cases the energy at some charge differed by over 0.1 eV, so the other charges and the levels are less sure. On 67 bindings in 14 semiconductors, r²SCAN in VASP differed by 0.024 eV (2%) on average, and at most by 0.18 eV (43%), for Cu in InP. That leaves out five in which VASP ended in another spin state, and those in which it gave no value. In 58 tests of r²SCAN, PBEsol and RPBE on small cells, these settings gave forces within 0.5% of those at 600 eV with the default cores.", "doubts": ["A charged defect's binding here includes the electrostatic potential of a charged line, which depends on the distance to the other core, and in a real crystal on its screening."], "charge": {"at_the_core": -1, "in_the_perfect_crystal": -1}, "binding_energy_eV": {"r²SCAN": 0.17, "HSE06": 0.14, "dielectric-dependent r²SCAN hybrid": 0.17}, "agreement": "All find attraction. They span 0.03 eV, or 19% of their mean size.", "by_charge": {"+3": {"r²SCAN at the core": "not calculated", "r²SCAN in the perfect crystal": "leaves holes in a band"}, "+1": {"r²SCAN at the core": "leaves holes in a band", "r²SCAN in the perfect crystal": "4 Te at 2.60–2.62 Å, 2.0 μB"}, "0": {"r²SCAN at the core": "4 Te at 2.52–2.57 Å, 1.0 μB", "r²SCAN in the perfect crystal": "4 Te at 2.61 Å, 1.0 μB", "binding_eV": {"r²SCAN": 0.46, "HSE06": 0.51}}, "−1": {"r²SCAN at the core": "4 Te at 2.52–2.61 Å, 0.0 μB", "r²SCAN in the perfect crystal": "4 Te at 2.61 Å, 0.0 μB", "binding_eV": {"r²SCAN": 0.17, "HSE06": 0.14}}}, "charge_levels": {"about": "Transitions between the charges that count, in eV above the perfect crystal's valence edge, so with no shallow, hydrogen-like ones. HSE06 has only the charges that r²SCAN makes stable, or nearly so, in or near its gap, at the core or in the crystal. The core's are given only within the window in which the clean core stays neutral, as judged by the clean array's bands and by opening or forming a bond to trap two carriers, with like trials of one.", "r²SCAN": {"crystal's_gap": 1.17, "in_the_perfect_crystal": {"0/−1": 0.21}, "window": [0.27, 1.13], "at_the_core": {"0/−1": 0.51}, "binding_eV_with_the_Fermi_level_at_the_window's_ends": [0.4, 0.17]}, "HSE06": {"crystal's_gap": 1.52, "in_the_perfect_crystal": {"0/−1": 0.22}, "window": [0.33, 1.44], "at_the_core": {"0/−1": 0.58}, "binding_eV_with_the_Fermi_level_at_the_window's_ends": [0.4, 0.14]}}, "by_place": {"about": "r²SCAN's binding at each unlike place that it relaxed, with the charge −1 there and in the perfect crystal.", "columns": ["x from the core's middle (Å)", "y", "the clean site's volume (% over the crystal's)", "nearest atoms", "binding (eV)"], "rows": [[-3.5, 1.6, -5.9, "4 Te at 2.52–2.61 Å", 0.17], [-3.2, 1.8, 2.6, "4 Te at 2.55–2.83 Å", 0.15], [-4.0, 1.8, 2.6, "3 Te at 2.49–2.52 Å", 0.05], [12.7, -11.6, 0.2, "4 Te at 2.61 Å", 0.01, "between the dislocations"], [1.2, -1.9, 14.5, "3 Te at 2.46–2.85 Å", -0.02], [-4.5, -2.1, -8.4, "4 Te at 2.55–2.60 Å", -0.05]]}, "structures_in_r²SCAN": {"about": "Of the main states. Atoms are given in Å from the guest, with z along the line, and at the core y normal to {111}. The crystal's nearest neighbours are 2.84 Å apart. A Löwdin charge depends on its basis, and suits only a comparison of the two places.", "clean_core": {"period_ang": 9.27, "in_9.27_ang_of_line": {"rings_of_3_4_5_or_7_atoms": {"4": 1, "5": 2, "7": 1}, "atoms_without_their_four_usual_neighbours": {"Cd bonded to 3 Te": 1, "Te bonded to 1 Cd and 2 Te": 1, "Te bonded to 2 Cd and 1 Te": 1, "Te bonded to 3 Cd": 3, "Te bonded to 3 Cd and 1 Te": 1}}, "shortest_and_longest_bonds_ang": {"Cd–Te": [2.69, 3.06], "Te–Te": [2.75, 2.81]}, "least_and_greatest_bond_angle_deg": [78, 152]}, "at_the_core": {"ang_from_the_core's_middle": 3.9, "side": "the extra half-plane's (compressed)", "clean_site's_Voronoi_volume_percent_over_the_crystal's": -5.9, "clean_site's_neighbours": {"Te": 4}, "electron's_potential_energy_at_the_clean_site_over_the_far_atoms'_eV": 0.09, "nearest_atoms": "4 Te at 2.52–2.61 Å", "ang_off_its_site": 0.09, "host_atoms_that_moved_over_0.3_bonds": 0, "Lowdin_charge_e": 0.61, "moment_added_to_the_cell_muB": 0.0, "charge_correction_eV": 0.06, "atoms": ["Cu 0.00 0.00 0.00", "Te 2.44 -0.54 0.33", "Te -1.29 -0.84 2.04", "Te -0.86 -0.71 -2.31", "Te -0.12 2.60 0.05", "Cd 2.63 3.09 -0.12", "Cd 2.36 -3.35 0.52", "Cd 0.16 0.16 4.16", "Te 2.96 -0.24 3.03", "Cd -3.57 0.06 -2.31", "Cd -1.02 -3.49 -2.30", "Cd -1.00 -3.61 2.42", "Cd -1.31 3.74 -2.19", "Cd -3.89 0.09 2.34", "Cd -1.29 3.78 2.28", "Te 3.81 1.78 -2.32", "Cd 0.10 0.15 -4.85", "Te 1.79 -4.12 -2.10", "Te -2.21 -4.57 0.04", "Te -5.03 -0.88 -0.05"]}, "in_the_perfect_crystal": {"nearest_atoms": "4 Te at 2.61 Å", "ang_off_its_site": 0.01, "host_atoms_that_moved_over_0.3_bonds": 0, "Lowdin_charge_e": 0.6, "moment_added_to_the_cell_muB": 0.0, "charge_correction_eV": 0.06, "atoms": ["Cu 0.00 0.00 0.00", "Te 1.22 -0.86 2.13", "Te -2.46 -0.86 0.00", "Te 1.22 -0.86 -2.13", "Te 0.00 2.61 0.00", "Cd 1.32 -3.67 2.30", "Cd 3.90 -0.02 2.30", "Cd 1.32 -3.67 -2.30", "Cd 3.90 -0.02 -2.30", "Cd -2.66 -3.67 0.00", "Cd -3.94 -0.02 2.23", "Cd -1.29 3.73 2.23", "Cd 2.58 3.73 0.00", "Cd -3.94 -0.02 -2.24", "Cd -1.29 3.73 -2.24", "Cd 0.04 -0.02 4.54", "Cd 0.04 -0.02 -4.54"]}}, "run_times": ["r²SCAN relaxation of the host alone in the dipole's cell, with a search for lower electronic states, in our DFT code (624 atoms): 90 s on one H100.", "a search of a defect's sites and shapes, with the learned potential PET-MAD, 2 runs (576 to 624 atoms): 167 to 311 s each on 16 vCPUs (AMD EPYC 9755).", "r²SCAN relaxation of the defect in the dipole's cell, with a search for lower electronic states, in our DFT code, 14 runs (624 atoms): 116 to 823 s each on one H100.", "relaxations with a learned potential, and not DFT, 7 runs (576 to 624 atoms): 2 to 10 s each on one shared H100.", "HSE06 single point of the defect in the dipole's cell, with a search for lower electronic states, in our DFT code, which lacked memory, which ended unfinished: 2,169 s on 32 vCPUs (AMD EPYC).", "HSE06 single point of the defect in the dipole's cell, with no search for lower electronic states, in our DFT code (624 atoms): 135 s on one H100.", "HSE06 single point of the defect in the dipole's cell, at another total spin and with no search for lower electronic states, in our DFT code (624 atoms): 159 s on one H100.", "HSE06 single point of the host alone in the dipole's cell, with a search for lower electronic states, in our DFT code (624 atoms): 216 s on one H100.", "HSE06 single point of the defect in the dipole's cell, with a search for lower electronic states, in our DFT code (624 atoms): 257 s on one H100.", "r²SCAN relaxation of carriers that the clean core traps, in the dipole's cell, with a search for lower electronic states, in our DFT code, 10 runs (624 atoms): 137 to 560 s each on one H100.", "HSE06 single point of carriers that the clean core traps, in the dipole's cell, with a search for lower electronic states, in our DFT code, 3 runs (624 atoms): 194 to 217 s each on one H100.", "dielectric-dependent r²SCAN hybrid single point of the defect in the dipole's cell, with a search for lower electronic states, in our DFT code (624 atoms): 329 s on one H100.", "dielectric-dependent r²SCAN hybrid single point of the host alone in the dipole's cell, with a search for lower electronic states, in our DFT code (624 atoms): 301 s on one H100.", "r²SCAN relaxation of the host alone in the perfect supercell, with a search for lower electronic states, in our DFT code (576 atoms): 61 s on one H100.", "r²SCAN relaxation of the defect in the perfect supercell, with a search for lower electronic states, in our DFT code, 7 runs (576 atoms): 90 to 391 s each on one H100.", "HSE06 single point of the defect in the perfect supercell, with a search for lower electronic states, in our DFT code, which lacked memory, which ended unfinished: 1,898 s on 32 vCPUs (AMD EPYC).", "HSE06 single point of the defect in the perfect supercell, with no search for lower electronic states, in our DFT code (576 atoms): 309 s on one H100.", "HSE06 single point of the defect in the perfect supercell, at another total spin and with no search for lower electronic states, in our DFT code, 2 runs (576 atoms): 78 to 415 s each on one H100.", "HSE06 single point of the host alone in the perfect supercell, with a search for lower electronic states, in our DFT code (576 atoms): 135 s on one H200.", "HSE06 single point of the defect in the perfect supercell, with a search for lower electronic states, in our DFT code, 2 runs (576 atoms): 189 to 455 s each on one H100.", "dielectric-dependent r²SCAN hybrid single point of the defect in the perfect supercell, with a search for lower electronic states, in our DFT code (576 atoms): 258 s on one H100.", "dielectric-dependent r²SCAN hybrid single point of the host alone in the perfect supercell, with a search for lower electronic states, in our DFT code (576 atoms): 201 s on one H200."]}